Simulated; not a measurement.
{"title": "NH₂* → NH* + H*, at the two atoms of one dimer (C–NH₂ and bare C) on otherwise H-covered diamond(001)-2×1", "sort": "decomposition of an adsorbed fragment", "process": "epitaxy on diamond from the vapour, or its doping, pretreatment or contamination", "equation": "NH₂* → NH* + H*", "surface": "H-covered diamond(001)-2×1: rows of dimers, eight to a cell. Each dangling bond bears H, except at the reacting site. The site is the two atoms of one dimer (C and C), of which the first bears NH₂ and the second nothing. What it costs to uncover a site isn't counted. In the equation, * marks a group on the surface.", "series": [{"series": "decomposition of an adsorbed fragment, as the reaction changes (crystal: diamond; face: (001)-2×1; cover of the other sites: H; site: the two atoms of one dimer; other atom's group: nothing)", "what_changes": "the reaction", "here": "NH₂* → NH* + H*, at the two atoms of one dimer (C–NH₂ and bare C)"}, {"series": "decomposition of an adsorbed fragment, as the crystal changes (reaction: NH₂* → NH* + H*; face: (001)-2×1; cover of the other sites: H; site: the two atoms of one dimer; other atom's group: nothing)", "what_changes": "the crystal", "here": "diamond, at the two atoms of one dimer (C–NH₂ and bare C)"}, {"series": "decomposition of an adsorbed fragment, as the face changes (reaction: NH₂* → NH* + H*; crystal: diamond; cover of the other sites: H; other atom's group: nothing)", "what_changes": "the face", "here": "(001)-2×1, at the two atoms of one dimer (C–NH₂ and bare C)"}], "method": {"slab": "The slab has 7 atomic layers, and was built at the bulk's r²SCAN+rVV10 lattice constants. Its lowest two layers are held, as is the underside's ending of H on dimers. The top's reconstruction and cover were chosen, and weren't tested against others. For this record DFT relaxed all but the 48 held atoms of the slab's 145 (C₁₁₂H₃₂N), in a periodic cell of 10.06 by 10.06 Å at 90° (1.01 nm²) that is 20 Å high.", "dft": "Plane-wave PAW DFT in our DFT code, with a cutoff of 510 eV (around which the plane waves fade out), a 2×2 mesh of k-points shifted from Γ by 0.5 and 0.5 of a step, Gaussian smearing of 0.02 eV and a dipole correction. Structures were converged on r²SCAN+rVV10's own forces, to 0.03 eV/Å unless a doubt says otherwise, by our optimiser, in which a learned potential only chooses the next point. Each energy is then a single point with a search for lower electronic states, magnetic ones included. The values in HSE06-D3(BJ), rev-vdW-DF2, RPBE and ωB97M-V are such single points on r²SCAN+rVV10's structures, and not those methods' own minima or saddles. RPBE has no dispersion term, so can put a state that dispersion binds, as it does a large adsorbed molecule, far too high.", "search": "Paths were searched with the potential PET-MAD (PET-MAD-S 1.6, learned from r²SCAN without spin), with D3(BJ) added. From 1 choice of reacting atoms it relaxed 95 poses with the bonds half made, tried to climb from 1 of them to saddles, and drove the bonds from 10 other starts, and found 11 paths, repeats included. One of the lowest paths was then tried in DFT. Each saddle has a negative curvature in DFT, and was followed down on both sides. A lower path, or another reaction altogether, may exist.", "clusters": "A value “on a cluster” is the slab's in ωB97M-V, plus the named method's less ωB97M-V's on C4H10N, which is cut from each structure around the reacting atoms, with H on its 8 cut bonds. A gas is its own cluster. Those runs are our DFT code's, all-electron and scalar-relativistic, with the functionals in x2c-TZVPPall with added diffuse functions, and with no counterpoise correction. CCSD(T) is on restricted Hartree–Fock orbitals, with a frozen core and frozen natural orbitals, in x2c-TZVPPall, and MP2 adds the step to x2c-QZVPPall with diffuse functions, without extrapolating. Whatever the cluster leaves out, such as most of a molecule's binding by dispersion, stays the hybrid's. As a test of the cut, the change from r²SCAN+rVV10 to ωB97M-V in the barrier differs by 0.02 eV between cluster and slab, or 1% of that value.", "zero_point_terms": "They are harmonic, from the vibrations of 7 atoms at and around the reacting bonds, with all the others held. Each is for r²SCAN+rVV10's own states, and needn't suit a method whose value is between others.", "warnings": "The optimiser's points go through the program's interface for dynamics, which can warn of a trajectory's energy whenever the search jumps to an unrelated structure. A real change of electronic state at a given structure shows against its single point, and is then listed as a doubt."}, "known_errors": ["This sort of step missed our check against measurements. Against a barrier that we estimated from the measured lifetime of SiH₃ on Si(001) and an assumed prefactor, with zero-point terms added and the lowest of our mechanisms, r²SCAN+rVV10 was 0.34 eV too low (36% of its size). On the same structures the error was 0.34 eV (37%) in HSE06-D3(BJ), 0.53 eV (56%) in rev-vdW-DF2, 0.40 eV (43%) in RPBE.", "In 94 random steps of this kind, a second search with two to four times the tries found a path more than 0.1 eV lower, or one with no barrier, in 6, where barriers averaged 1.0 eV. Six slower ones hadn't ended, and neither search can find a mechanism that wasn't among its routes.", "On our structures, mostly of non-metals, VASP's single points repeated 133 of r²SCAN+rVV10's barriers to 0.008 eV on average (1% of their mean size), and 159 reaction energies to 0.012 eV (1%). A finer k-mesh moved such values by under 0.01 eV on average (under 1%), and by 0.17 eV at most.", "Energies are electronic ones, extrapolated to no smearing, with no zero-point, thermal or entropy terms and no spin–orbit coupling. They hold for this slab and coverage, and the slab's size wasn't varied for this case."], "reacting_bonds": {"site_and_mechanism": "the group's H moves to a surface C atom that is bonded to its site", "bonds_to_form": ["H144–C7"], "bonds_to_break": ["N143–H144"]}, "outcome": "One saddle was found on the path.", "values": [{"quantity": "barrier", "definition": "The energy of the saddle less that of the path's start.", "eV": {"r²SCAN+rVV10": 1.55, "CCSD(T) on a cluster": 1.65, "HSE06-D3(BJ)": 1.6, "rev-vdW-DF2": 1.39, "RPBE": 1.4, "ωB97M-V": 1.67}, "agreement": "The slab's 4 methods with dispersion span 0.28 eV, or 18% of r²SCAN+rVV10's value.", "zero_point_term_to_add_eV": {"r²SCAN+rVV10": -0.16}}, {"quantity": "reverse barrier", "definition": "The energy of the saddle less that of the path's end.", "eV": {"r²SCAN+rVV10": 1.82, "CCSD(T) on a cluster": 1.92, "HSE06-D3(BJ)": 1.84, "rev-vdW-DF2": 1.68, "RPBE": 1.69, "ωB97M-V": 1.94}, "agreement": "The slab's 4 methods with dispersion span 0.26 eV, or 14% of r²SCAN+rVV10's value.", "zero_point_term_to_add_eV": {"r²SCAN+rVV10": -0.11}}, {"quantity": "reaction energy", "definition": "The energy of the path's end less that of the surface before the step. It's negative where the step releases energy. The product is the minimum in which this path ends, and may not be the lowest.", "eV": {"r²SCAN+rVV10": -0.31, "CCSD(T) on a cluster": -0.31, "HSE06-D3(BJ)": -0.28, "rev-vdW-DF2": -0.33, "RPBE": -0.31, "ωB97M-V": -0.31}, "agreement": "The slab's 4 methods with dispersion agree on the sign, and span 0.05 eV, or 16% of r²SCAN+rVV10's value. RPBE, without dispersion, has the same sign as r²SCAN+rVV10.", "zero_point_term_to_add_eV": {"r²SCAN+rVV10": -0.05}}], "rate_constants": {"about": "log₁₀ of rates in s⁻¹ over one saddle at one site, by harmonic transition-state theory. Each takes its method's energies, and r²SCAN+rVV10's quantum vibrations of the atoms that the zero-point terms cover, with those under 50 cm⁻¹ raised to that. The spread is that of the methods with dispersion. It isn't the whole error, since tunnelling, other paths, anharmonic motion and the other atoms' entropy are left out. None is given where a barrier is too low for the theory, or from a molecule that the method binds by under 3kT. They haven't been checked against measurements, and aren't rates of growth or etching.", "tables": [{"of": "From the path's start over the saddle.", "rates": [{"celsius": 700, "log10_per_second": {"r²SCAN+rVV10": 5.7, "CCSD(T) on a cluster": 5.1, "HSE06-D3(BJ)": 5.4, "rev-vdW-DF2": 6.5, "RPBE": 6.4, "ωB97M-V": 5.0}, "spread_in_decades": 1.5}, {"celsius": 900, "log10_per_second": {"r²SCAN+rVV10": 6.9, "CCSD(T) on a cluster": 6.5, "HSE06-D3(BJ)": 6.7, "rev-vdW-DF2": 7.6, "RPBE": 7.5, "ωB97M-V": 6.4}, "spread_in_decades": 1.2}, {"celsius": 1100, "log10_per_second": {"r²SCAN+rVV10": 7.8, "CCSD(T) on a cluster": 7.5, "HSE06-D3(BJ)": 7.7, "rev-vdW-DF2": 8.4, "RPBE": 8.4, "ωB97M-V": 7.4}, "spread_in_decades": 1.0}]}, {"of": "Backwards from the path's end over the saddle.", "rates": [{"celsius": 700, "log10_per_second": {"r²SCAN+rVV10": 4.0, "CCSD(T) on a cluster": 3.5, "HSE06-D3(BJ)": 3.9, "rev-vdW-DF2": 4.7, "RPBE": 4.7, "ωB97M-V": 3.4}, "spread_in_decades": 1.3}, {"celsius": 900, "log10_per_second": {"r²SCAN+rVV10": 5.5, "CCSD(T) on a cluster": 5.1, "HSE06-D3(BJ)": 5.4, "rev-vdW-DF2": 6.1, "RPBE": 6.1, "ωB97M-V": 5.0}, "spread_in_decades": 1.1}, {"celsius": 1100, "log10_per_second": {"r²SCAN+rVV10": 6.6, "CCSD(T) on a cluster": 6.3, "HSE06-D3(BJ)": 6.6, "rev-vdW-DF2": 7.1, "RPBE": 7.1, "ωB97M-V": 6.2}, "spread_in_decades": 0.9}]}]}, "states": {"about": "All of these are r²SCAN+rVV10's, unless a key names another method. An atom's number is its place in the cell, and a bonded neighbour is any atom within about 1.3 times the sum of the covalent radii, which at a saddle can be a mere contact. Energies count from the surface before the step, with any arriving gas far away. An imaginary wavenumber is from DFT's curvature along a direction that the optimiser's model gave, so its size is a lower limit. Stiff vibrations are the harmonic ones above 1300 cm⁻¹, of the atoms around the reacting bonds alone. Atoms' moments are Hirshfeld's. A slab's gap and edges are those of the whole thin slab at its k-points, surface states and underside included, so they aren't the material's own. Those points omit Γ, so they can overstate even the slab's gap, and serve only to compare states. The dipole is the whole cell's, and is positive where its positive end is on top.", "in_order": [{"state": "the surface before the step", "is": "a minimum", "energy_eV": 0.0, "lengths_Å": {"H144–C7": 2.52, "N143–H144": 1.01}, "stiff_vibrations_per_cm": [1632, 3491, 3569], "bonded_neighbours_Å": {"C7": "C23 1.50, C27 1.51, C6 1.59", "N143": "H144 1.01, H145 1.01, C6 1.46", "H144": "N143 1.01"}, "bader_charges_e": {"C7": -0.09, "N143": -1.05, "H144": 0.35}, "moments_muB": {"cell": 1.0, "C7": 0.63}, "gap_eV": {"r²SCAN+rVV10": 2.55, "HSE06-D3(BJ)": 3.28}, "band_edges_from_the_vacuum_eV": {"r²SCAN+rVV10": {"highest_filled": -4.5, "lowest_empty": -1.95}, "HSE06-D3(BJ)": {"highest_filled": -4.93, "lowest_empty": -1.65}}, "dipole_e_Å": 0.01}, {"state": "the path's start", "is": "a minimum", "energy_eV": -0.04, "lengths_Å": {"H144–C7": 2.79, "N143–H144": 1.01}, "stiff_vibrations_per_cm": [1644, 3487, 3551], "bonded_neighbours_Å": {"C7": "C27 1.51, C23 1.51, C6 1.60", "N143": "H144 1.01, H145 1.01, C6 1.46", "H144": "N143 1.01"}, "bader_charges_e": {"C7": -0.11, "N143": -1.04, "H144": 0.34}, "moments_muB": {"cell": 1.0, "C7": 0.63}, "gap_eV": {"r²SCAN+rVV10": 2.56, "HSE06-D3(BJ)": 3.29}, "dipole_e_Å": 0.07}, {"state": "the saddle", "is": "a saddle", "energy_eV": 1.51, "lengths_Å": {"H144–C7": 1.42, "N143–H144": 1.32}, "angles_deg": {"N143–H144–C7": 107}, "imaginary_wavenumber_per_cm": 2119, "stiff_vibrations_per_cm": [1325, 1770, 3418], "bonded_neighbours_Å": {"C7": "C23 1.52, C27 1.52, C6 1.57", "N143": "H145 1.02, H144 1.32, C6 1.48", "H144": "N143 1.32"}, "bader_charges_e": {"C7": -0.14, "N143": -0.87, "H144": 0.23}, "moments_muB": {"cell": 1.0, "N143": 0.44, "C7": 0.32}, "gap_eV": {"r²SCAN+rVV10": 1.92, "HSE06-D3(BJ)": 2.85}, "dipole_e_Å": -0.08}, {"state": "the path's end", "is": "a minimum", "energy_eV": -0.31, "lengths_Å": {"H144–C7": 1.09, "N143–H144": 2.58}, "stiff_vibrations_per_cm": [1303, 3043, 3397], "bonded_neighbours_Å": {"C7": "H144 1.09, C23 1.53, C27 1.53, C6 1.69", "N143": "H145 1.02, C6 1.41", "H144": "C7 1.09"}, "bader_charges_e": {"C7": 0.0, "N143": -0.83, "H144": -0.01}, "moments_muB": {"cell": 1.0, "N143": 0.7}, "gap_eV": {"r²SCAN+rVV10": 1.85, "HSE06-D3(BJ)": 2.78}, "dipole_e_Å": -0.05}]}, "structures": {"about": "Positions in Å of the reacting groups and the atoms that hold them, with the vacuum along +z. The slab is periodic in its plane, so two bonded atoms may be printed a cell apart. The minima and saddles are r²SCAN+rVV10's.", "the path's start": "C6 4.24 3.77 12.21; C7 5.83 3.77 12.09; C23 6.22 2.50 11.39; C27 6.22 5.05 11.39; N143 3.69 3.78 13.56; H144 4.03 2.97 14.06; H145 4.05 4.58 14.06", "the saddle": "C6 4.26 3.77 12.16; C7 5.83 3.77 12.11; C23 6.21 2.49 11.39; C27 6.21 5.05 11.39; N143 4.25 3.68 13.64; H144 5.57 3.68 13.50; H145 4.10 4.63 14.01", "the path's end": "C6 4.19 3.76 12.21; C7 5.88 3.77 12.18; C23 6.20 2.50 11.38; C27 6.20 5.05 11.39; N143 3.73 3.68 13.54; H144 6.29 3.77 13.19; H145 3.85 4.60 13.97"}, "run_times": ["relaxations with the learned potential PET-MAD and D3(BJ) (145 atoms): 78 s on 8 vCPUs (Intel Xeon).", "search for the step's paths with the learned potential PET-MAD and D3(BJ) (145 atoms): 805 s on 16 vCPUs (AMD EPYC).", "r²SCAN+rVV10 relaxation in our DFT code, with the learned potential PET-MAD choosing the steps (145 atoms): 111 s on 16 vCPUs (AMD EPYC).", "r²SCAN+rVV10 single point in our DFT code, with a search for lower electronic states, 4 runs (145 atoms): 105 to 182 s each on 16 vCPUs (AMD EPYC, AMD EPYC 9755).", "r²SCAN+rVV10 search for saddles and their ends in our DFT code, with the learned potential PET-MAD choosing the steps (145 atoms): 1,493 s on 16 vCPUs (Intel Xeon).", "rev-vdW-DF2 single point in our DFT code, with a search for lower electronic states (145 atoms): 209 s on 16 vCPUs (Intel Xeon).", "RPBE single point in our DFT code, with a search for lower electronic states (145 atoms): 54 s on 16 vCPUs (AMD EPYC).", "HSE06-D3(BJ) single point in our DFT code, with a search for lower electronic states (145 atoms): 16 s on one H100.", "ωB97M-V single point in our DFT code, with a search for lower electronic states (145 atoms): 34 s on one H100.", "rev-vdW-DF2 single points on 3 structures in our DFT code, with a search for lower electronic states (145 atoms): 290 s on 16 vCPUs (AMD EPYC).", "RPBE single points on 3 structures in our DFT code, with a search for lower electronic states (145 atoms): 300 s on 16 vCPUs (Intel Xeon).", "HSE06-D3(BJ) single points on 3 structures in our DFT code, with a search for lower electronic states (145 atoms): 45 s on one H100.", "ωB97M-V single points on 3 structures in our DFT code, with a search for lower electronic states (145 atoms): 98 s on one H100.", "r²SCAN+rVV10 force constants by finite differences in our DFT code, 4 runs (145 atoms): 610 to 1,271 s each on 16 vCPUs (AMD EPYC, Intel Xeon).", "single points of a molecule or a capped cluster in HSE06-D3(BJ), ωB97M-V, r²SCAN+rVV10, in a triple-zeta basis, in our DFT code, 4 runs (15 atoms): 11 to 19 s each on 8 vCPUs (AMD EPYC, AMD EPYC 9755).", "CCSD(T) of a molecule or a capped cluster in a triple-zeta basis, with MP2 in a quadruple-zeta one, in our DFT code, 4 runs (15 atoms): 327 to 750 s each on 8 vCPUs (AMD EPYC, AMD EPYC 9755)."]}